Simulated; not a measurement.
{"title": "A matched pair for the selective deposition of HfO₂: Hf(NMe₂)₄, with AcOH as the inhibitor, on oxidised Cu and on HfO₂", "precursor": "Hf(NMe₂)₄ [tetrakis(dimethylamido)hafnium]", "inhibitor": "AcOH [acetic acid]", "co-reactant": "H₂O [water]", "series": ["Selective deposition: Hf(NMe₂)₄ [tetrakis(dimethylamido)hafnium], after AcOH [acetic acid], on two surfaces. The first is each member in turn, and the second is amorphous HfO₂ with 6.7 OH per nm²", "Selective deposition: Hf(NMe₂)₄ [tetrakis(dimethylamido)hafnium], after each inhibitor, on two surfaces. The first is Cu₂O(100) with 5.6 bridging OH per nm² (a model of copper's native oxide), and the second is amorphous HfO₂ with 6.7 OH per nm²"], "method": "Plane-wave PAW DFT, on periodic slabs. Learned potentials quenched any glass and proposed the poses and paths, and r²SCAN+rVV10 refined the lowest, so it gives the structures, bond lengths and charges. The other functionals' energies are single points on those structures, with hybrids only where the slab has a gap. A lower pose or path may exist, and only a few sorts of first reaction were searched. On a layer those were up to three sorts at what is left of the surface, and one attack on the inhibitor.", "known_errors": "Such calculations failed our test of whether they predict a measured selectivity. A kinetic rule, which we fixed beforehand, turned their energies into a call of growth on one surface, on the other, or with no selectivity. It was right for 22 of 50 published cases (44%), where always saying “no selectivity” is right for 25. Of the 25 selective cases it got 6 and had 3 backwards, and it called 9 of the other 25 selective. Where all the functionals agreed it was right for 19 of 38. On 24 further cases it got 11, as does that same guess. This tests the slabs, the energies and that rule together, and says nothing of any one energy's accuracy. The simpler comparisons of rates that are given here weren't tested themselves, and neither they nor the methods' agreement should be read as a forecast of whether or where a film grows. Each surface is one small, ideal patch, which is taken to stay as it is. A rate is that of the most reactive site that was found, however scarce, so a face with few such sites can seem as reactive as one with many. Steps, grain boundaries, dirt, later reactions, the precursor's decomposition in the gas and the growth of nuclei are left out, so a ratio of first steps' rates isn't a film's selectivity. This method's transition states missed our check against measurements: r²SCAN+rVV10 put 18 of 19, mostly of small molecules on silicon and metals, lower against the gas than experiments do, and was off by 0.38 eV on average (76% of their mean size, or 3.7 decades in a rate at 250 °C), and rev-vdW-DF2 by 0.30 eV (59%). A second check judged r²SCAN+rVV10's mean errors by pass marks that we fixed beforehand. Its measurements are mostly of small molecules, and its desorptions mostly of weakly bound ones, near 200 K. The 55 free-energy barriers to desorption from metals were 22% off, mostly too high, which passes, but is no better than guessing one value for all (rev-vdW-DF2 was 30% off, mostly too low, and misses). Without Au and Ag r²SCAN+rVV10's error is 32%, which would miss. The 31 on bare oxides and graphite were 18% off, which passes (rev-vdW-DF2 was 29% off, and misses). The 20 prefactors of desorption were 1.5 decades off, mostly too high, which only just passes, but is no better than guessing one value for all. The 16 free-energy barriers to a first reaction on metals were 26% off, mostly too low, which misses (rev-vdW-DF2 was 26% off, mostly too low, and misses). The 14 free-energy barriers to a layer's decomposition on metals were 51% off, mostly too high, which misses, and is no better than guessing one value for all (rev-vdW-DF2 was 50% off, and misses). The worst was four times too high, in a perfect layer that left its fragments no free site, and 3 more layers gave no value. The 10 chances that a precursor reacts at a collision were 4.2 decades off, too high in 8, which misses, and is no better than guessing one value for all (rev-vdW-DF2 was 4.0 decades off, too high in 8, and misses). About half of those references are our estimates from the dose that saturates a face, whereas the calculation is for its best site. The 12 chances that H₂ or CH₄ reacts at a collision with a metal were 1.6 decades off, too high in 12, which passes (rev-vdW-DF2 was 1.0 decades off, too high in 10, and passes). The 43 full layers' densities were 27% off, which misses. On metals the outcome was right for 42 of 43 molecules that react on heating, and 18 of 27 that leave whole, which misses. Another 5 of its slowest cases hadn't ended. No rate was checked for a precursor of Mo, Ru or Hf, on a native oxide, or for any precursor on a layer.", "definitions": "Energies are electronic ones, in eV, with no zero-point term. A binding energy, a top and a reaction energy count from the surface and the molecule apart, and are negative where they lie lower. A reaction's top is its highest saddle, or what stands in for one, and its products may lie higher still. Its barrier is that top above the whole molecule's bound state, as it's given. No barrier was searched between that state and the gas or a path's start, so the desorption barrier is taken as the binding's size. A reaction's values are those of the site where its path was followed, and its product may lie lower at another. A table of the fastest reaction's rates takes each method's own fastest at each temperature. But on a layer each reaction's way in from the gas was followed too, and gives the top where it's the harder step. A layer's loss counts from the intact layer, with any co-reactant apart. It's that of one of the better-held molecules, so a weaker one may go sooner, and the last ones later. A method that has no value for it is given r²SCAN+rVV10's in the fates. Those and the uptakes are a freshly dosed layer's, before any co-reactant. A star marks what is bound to the surface, and ·H a molecule or ligand that has taken up a hydrogen.", "rates": {"about": "Rates are by transition-state theory, from each named method's energies on r²SCAN+rVV10's structures, with a value for each temperature. The spread is the range of the methods' logarithms. rev-vdW-DF2 and optB88-vdW are close kin, so their agreement shows little. Gases are ideal, with their translation, rigid rotation, symmetry number and spin. Calculated vibrations are r²SCAN+rVV10's harmonic ones, of the whole molecule and of the surface's light atoms that it engages. A small imaginary one counts as real, and any under 50 cm⁻¹ is raised to that. Estimated vibrations come from a rule of ours, which turns a gas's rigid motions into soft vibrations and is fitted to calculated ones, so their prefactors are only typical ones. On 919 calculated states, most of them outside that fit, it misses the free energy's thermal part by 12% on average (about 13-fold in a rate at 280 °C), and by far more with bulky ligands, so it's shifted to match a like calculated state where there is one. For a bulky precursor that is bonded or reacting on an insulator's layer, that shift instead comes from fits of ours to how tightly its structure is held, made on about 4,000 calculated states. With each face left out in turn, they miss those states' thermal part by 5% on average (about threefold in a rate at 250 °C). They're less sure in the most crowded states, and at a top that is no saddle. Every site is taken to cover 0.2 nm², to match the calculated one, to ignore its neighbours and to trap each molecule that strikes it while it's empty. Desorption follows from that by detailed balance. “At once” marks a constant over kT/h, about 10¹³ s⁻¹, where this theory fails and no spread is given. A reaction's rate is how fast an unreacted site is converted for good, if that were its only reaction. A product can fall back until its by-product leaves, or until a further step uses it up, which is assumed to take a second. Only the time that a site spends unreacted is counted, so a rate can exceed that step's. A reaction with no barrier, whose product lies below the bound molecule, is taken straight from the gas, with no wait as that molecule, so its rate is an upper limit. A layer's group that leaves as a molecule counts as lost only once it's in the gas. The rate includes the wait for a molecule, so it can't exceed the collisions, and methods that all reach that limit may still differ on the barrier. Tunnelling, other conformers and a weakly bound molecule's free gliding are left out, so the spread isn't the whole error. These are single steps on an ideal face, and not rates of growth.", "celsius": [150, 250, 350], "pressures_Pa": {"precursor": 10, "inhibitor": 100, "co-reactant": 100}}, "surfaces": {"oxidised Cu": {"is": "Cu₂O(100) with 5.6 bridging OH per nm² (a model of copper's native oxide)", "note": "A real native oxide is disordered, can have Cu(II) at its top, and has the metal beneath it. This slab has none of those, and no Cu that lacks a bond.", "slab's_band_edges_from_the_vacuum_eV": {"r²SCAN+rVV10": {"highest_filled": -4.15, "lowest_empty": -3.0}, "HSE06-D3(BJ)": {"highest_filled": -4.9, "lowest_empty": -2.5}}}, "HfO₂": {"is": "amorphous HfO₂ with 6.7 OH per nm²", "note": "This is one patch of 1.2 nm² of one glass, whose sites differ from each other and from other patches'.", "slab's_band_edges_from_the_vacuum_eV": {"r²SCAN+rVV10": {"highest_filled": -5.69, "lowest_empty": -1.4}, "HSE06-D3(BJ)": {"highest_filled": -6.39, "lowest_empty": -1.07}}}}, "precursor_on_the_clean_surfaces": {"HfO₂": {"doubts": ["Some of these results are doubtful; see the notes after them."], "whole_molecule": {"held_by": "1 bond between its Hf and the face's O, 1 bond between its N and the face's Hf and 1 hydrogen bond between its N and the face's H", "shortest_distances_Å": {"its Hf to the face's O": 2.13, "its N to the face's Hf": 2.33, "its N to the face's H": 1.88}, "its_most_stretched_bond": "Hf–N, by 11%", "bader_charge_of_the_bound_molecule_e": 0.07, "binding_energy_eV": {"r²SCAN+rVV10": -2.19, "rev-vdW-DF2": -1.83, "optB88-vdW": -2.14, "HSE06-D3(BJ)": -2.18, "ωB97M-V": -2.24, "spread": "0.41 eV (19%)"}, "vibrations": "calculated", "desorption": {"log10_rate_constant_per_second": {"r²SCAN+rVV10": [-2.5, 2.2, 5.5], "rev-vdW-DF2": [1.7, 5.7, 8.3], "optB88-vdW": [-1.9, 2.7, 5.9], "HSE06-D3(BJ)": [-2.4, 2.3, 5.5], "ωB97M-V": [-3.2, 1.7, 5.0], "spread": [4.9, 4.0]}}}, "fastest_reaction_by_r²SCAN+rVV10_at_250_C": {"equation": "O–H* + Hf(NMe₂)₄ → O–Hf(NMe₂)₃* + HNMe₂", "doubts": ["Some of these results are doubtful; see the notes after them."], "sort": "exchange of its NMe₂ with the face's O–H", "lengths_at_its_top_Å": {"O–H, parting": 1.1, "H–N, forming": 1.5, "Hf–O, forming": 2.56}, "barrier_eV": {"r²SCAN+rVV10": 0.13, "rev-vdW-DF2": 0.16, "optB88-vdW": 0.12, "HSE06-D3(BJ)": 0.13, "ωB97M-V": 0.11, "spread": "0.05 eV (38%)"}, "desorption_barrier_of_the_by_product_eV": {"r²SCAN+rVV10": 1.08, "rev-vdW-DF2": 0.94, "optB88-vdW": 1.08, "HSE06-D3(BJ)": 0.92, "ωB97M-V": 1.17, "spread": "0.25 eV (23%)"}, "vibrations": "calculated and estimated", "notes_on_the_results": {"doubts": ["Another proposed path, which might be lower, came to nothing in DFT."]}}, "other_reactions": [{"equation": "Hf(NMe₂)₄ → HfC₈H₂₄N₄(H)*, with what it took from the face in brackets", "no_result": "DFT followed it, but its top, its product or its rate was unsound, so its values are left out. As calculated it wasn't clearly faster than those that are given, though it might be."}, {"equation": "Hf(NMe₂)₄ → Hf(NMe₂)₃* + NMe₂*", "no_result": "DFT followed it, but its top, its product or its rate was unsound, so its values are left out. As calculated it wasn't clearly faster than those that are given, though it might be."}], "notes_on_the_results": {"doubts": ["The face has rearranged under the bound molecule, in that 1 of its Hf–O bonds parted. The binding includes that, and no barrier to it was searched for."]}}, "oxidised Cu": "It isn't given here."}, "inhibitor_on_the_clean_surfaces": {"HfO₂": {"whole_molecule": {"held_by": "1 bond between its O and the face's Hf and 1 hydrogen bond between its H and the face's O", "shortest_distances_Å": {"its O to the face's Hf": 2.34, "its H to the face's O": 1.51}, "its_most_stretched_bond": "O–H, by 7%", "bader_charge_of_the_bound_molecule_e": -0.03, "binding_energy_eV": {"r²SCAN+rVV10": -1.33, "rev-vdW-DF2": -1.14, "optB88-vdW": -1.29, "HSE06-D3(BJ)": -1.31, "ωB97M-V": -1.31, "spread": "0.19 eV (14%)"}, "vibrations": "calculated", "desorption": {"log10_prefactor_per_second_at_250_C": 17.5, "log10_rate_constant_per_second": {"r²SCAN+rVV10": [2.5, 7.3], "rev-vdW-DF2": [4.8, 7.2, 8.9], "optB88-vdW": [3.0, 5.8, 7.7], "HSE06-D3(BJ)": [2.8, 5.6, 7.5], "ωB97M-V": [2.7, 5.6, 7.5]}}}, "fastest_reaction_by_r²SCAN+rVV10_at_250_C": {"equation": "OH* + AcOH → OAc* + H₂O", "sort": "condensation of its O–H with the face's O–H group", "lengths_at_its_top_Å": {"O–H, parting": 1.2, "H–O, forming": 1.23, "Hf–O, forming": 2.49}, "barrier_eV": {"r²SCAN+rVV10": 0.17, "rev-vdW-DF2": 0.2, "optB88-vdW": 0.23, "HSE06-D3(BJ)": 0.21, "ωB97M-V": 0.27, "spread": "0.10 eV (59%)"}, "reaction_energy_with_the_by_product_in_the_gas_eV": {"r²SCAN+rVV10": -0.66, "rev-vdW-DF2": -0.55, "optB88-vdW": -0.63, "HSE06-D3(BJ)": -0.63, "ωB97M-V": -0.67, "spread": "0.12 eV (18%)"}, "vibrations": "calculated and estimated", "log10_prefactor_per_second_at_250_C": 13.1}, "other_reactions": [{"equation": "AcOH → OAc* + H*, by O–H scission", "notes_on_the_results": {"doubts": ["No barrier was found.", "At 250 °C its product mostly falls back."]}}]}}, "inhibitor_layers": {"oxidised Cu": {"form": "a layer of C₂H₃O₂ from AcOH, held by O–Cu bonds, in place of some of the face's OH (AcOH + OH* → C₂H₃O₂* + H₂O)", "molecules_in_the_cell": 8, "molecules_per_nm2": 5.6, "bonds_to_the_face": {"O–Cu": {"for_each_molecule": 2.0, "mean_Å": 1.87}}, "share_of_the_face_hidden_from_above": 0.91, "widest_opening_from_above_Å": 0.9, "widest_opening_with_one_missing_Å": 2.9, "energy_of_adding_the_first_eV": {"r²SCAN+rVV10": -0.24, "rev-vdW-DF2": -0.17, "optB88-vdW": -0.24, "HSE06-D3(BJ)": -0.31, "spread": "0.14 eV (58%)"}, "loss_by_H₂O": {"equation": "C₂H₃O₂* + H₂O → AcOH + OH*", "reaction_energy_with_the_by_product_in_the_gas_eV": {"r²SCAN+rVV10": 0.32, "rev-vdW-DF2": 0.19, "optB88-vdW": 0.3, "HSE06-D3(BJ)": 0.16, "spread": "0.16 eV (50%)"}, "vibrations": "calculated", "log10_rate_per_molecule_per_second": {"r²SCAN+rVV10": [-3.2, -2.4, -1.8], "rev-vdW-DF2": [-5.3, -4.1, -3.2], "optB88-vdW": [-4.9, -3.7, -2.9], "HSE06-D3(BJ)": [-4.6, -3.5, -2.7], "spread": [2.1, 1.7, 1.4]}}}, "HfO₂": {"height_Å": 2.2, "bonds_to_the_face": {"C–Hf": {"for_each_molecule": 0.2, "mean_Å": 2.74}, "O–Hf": {"for_each_molecule": 2.4, "mean_Å": 2.26}}, "share_of_the_face_hidden_from_above": 0.95, "widest_opening_with_one_missing_Å": 1.4, "energy_of_adding_the_first_eV": {"r²SCAN+rVV10": -0.66, "rev-vdW-DF2": -0.55, "optB88-vdW": -0.63, "HSE06-D3(BJ)": -0.63, "ωB97M-V": -0.67, "spread": "0.12 eV (18%)"}, "loss_by_H₂O": {"equation": "C₂H₃O₂* + H₂O → AcOH + OH*", "doubts": ["Where a top has no imaginary vibration, its softest one is taken as the reaction's.", "Some of these results are doubtful; see the notes after them."], "reaction_energy_with_the_by_product_in_the_gas_eV": {"r²SCAN+rVV10": 0.88, "rev-vdW-DF2": 0.72, "optB88-vdW": 0.86, "ωB97M-V": 0.97}, "vibrations": "calculated", "log10_rate_per_molecule_per_second": {"r²SCAN+rVV10": [-5.6, -4.2, -3.2], "rev-vdW-DF2": [-6.4, -4.9, -3.8], "optB88-vdW": [-5.7, -4.3], "HSE06-D3(BJ)": [-6.5, -5.0, -3.9], "ωB97M-V": [-6.0, -4.5, -3.5]}, "notes_on_the_results": {"doubts": ["Another proposed path, which might be lower, came to nothing in DFT.", "Its top has no imaginary vibration among the atoms that were moved, so it's very flat, or needs more of the face to move.", "The layer is crowded, in that its weakest molecule gains 0.8 eV less than a lone one in r²SCAN+rVV10. Any one molecule's loss can relieve that, so a fast loss may only thin the layer."]}}, "notes_on_the_results": {"doubts": ["At 200 °C, with the inhibitor at 100 Pa and what it gives off at 0.1 Pa, this layer's free energy is about 0.3 eV a cell above that of a layer of 7 molecules, by r²SCAN+rVV10 and a lone molecule's thermal terms. So it would fill only with more of the inhibitor, or less of that gas."]}}}, "precursor_on_a_full_layer": {"oxidised Cu": {"cell": "1.43 nm², with 160 atoms in the slab and its layer, 1×1 k-points and a cutoff of 540 eV", "not_searched": ["The layer leaves no site for exchange of its NMe₂ with the face's O–H."], "whole_molecule": {"held_by": "bonding of its Hf to an inhibitor's O", "shortest_distances_Å": {"its Hf to an inhibitor's O": 2.42}, "height_of_its_Hf_above_the_undisturbed_layer's_highest_heavy_atom_Å": 1.7, "bader_charge_of_the_bound_molecule_e": 0.05, "binding_energy_eV": {"r²SCAN+rVV10": -0.59, "rev-vdW-DF2": -0.24, "optB88-vdW": -0.62}, "vibrations": "estimated", "desorption": {"log10_rate_constant_per_second": {"r²SCAN+rVV10": ["at once", "at once", "at once"], "rev-vdW-DF2": ["at once", "at once", "at once"], "optB88-vdW": ["at once", "at once", "at once"], "HSE06-D3(BJ)": ["at once", "at once", "at once"]}}}, "fastest_reaction_by_r²SCAN+rVV10_at_250_C": {"equation": "[C₂H₃O₂]* + Hf(NMe₂)₄ → NMe₂* + [C₂H₃O₂]Hf(NMe₂)₃*, where the inhibitor's group is in square brackets", "doubts": ["Some of these results are doubtful; see the notes after them."], "sort": "an attack at the O that anchors the inhibitor, with a ligand going to the face's Cu", "lengths_at_its_top_Å": {"Hf–N, parting": 2.2, "Hf–O, forming": 3.15, "N–Cu, forming": 2.51}, "barrier_eV": {"r²SCAN+rVV10": 1.15, "rev-vdW-DF2": 1.53, "optB88-vdW": 1.5, "HSE06-D3(BJ)": 1.43, "spread": "0.38 eV (33%)"}, "vibrations": "calculated and estimated", "log10_prefactor_per_second_at_250_C": 11.2, "notes_on_the_results": {"doubts": ["By r²SCAN+rVV10 at 250 °C its product mostly falls back, so its rate rests on the assumed further step, and would be higher if that is quicker.", "Its saddle wasn't followed down to the reactants and the products."]}}, "log10_rate_of_the_fastest_reaction_per_site_per_second": {"r²SCAN+rVV10": [-17.3, -17.9, -18.3], "rev-vdW-DF2": [-25.4, -24.5, -23.8], "optB88-vdW": [-19.9, -20.0, -20.0], "HSE06-D3(BJ)": [-23.6, -23.0, -22.5], "spread": [8.1, 6.6, 5.5]}}, "HfO₂": {"whole_molecule": {"held_by": "bonding of its Hf to an inhibitor's O", "shortest_distances_Å": {"its Hf to an inhibitor's O": 2.33}, "height_of_its_Hf_above_the_undisturbed_layer's_highest_heavy_atom_Å": 1.8, "bader_charge_of_the_bound_molecule_e": 0.0, "binding_energy_eV": {"r²SCAN+rVV10": -1.04, "rev-vdW-DF2": -0.87, "optB88-vdW": -1.19, "HSE06-D3(BJ)": -1.01, "ωB97M-V": -1.14, "spread": "0.32 eV (31%)"}, "vibrations": "estimated", "desorption": {"log10_prefactor_per_second_at_250_C": 20.9, "log10_rate_constant_per_second": {"r²SCAN+rVV10": [9.7, 11.8, "at once"], "rev-vdW-DF2": [11.7, "at once", "at once"], "optB88-vdW": [7.9, 10.4, 12.1], "HSE06-D3(BJ)": [10.1, 12.2, "at once"], "ωB97M-V": [8.6, 10.9, 12.5], "spread": [3.8, null, null]}}}, "reactions": "The layer leaves no site for exchange of its NMe₂ with the face's O–H. The layer leaves no site for a reaction in which the face's O–H bond parts. The clean face's reaction Hf(NMe₂)₄ → Hf(NMe₂)₃* + NMe₂* wasn't searched here. The products of an attack at the O that anchors the inhibitor, with a ligand going to the face's Hf didn't keep their bonds as DFT relaxed them."}}, "comparison": {"about": "These are calculated steps on ideal slabs, and no forecast of whether or where a film grows, even where the methods agree. A rule that we built on such steps called 22 of 50 published cases of selective deposition rightly (44%), where always saying “no selectivity” gets 25. What follows comes from the same states as the rates above. The precursor's uptake is how often an empty site gains it for at least a second. Where the bound molecule stays that long, every collision is assumed to count, less any that a calculated saddle before that state turns back. Otherwise it's the collisions times the chance of its likeliest reaction that leaves its central atom there. It has a range where a product can fall back or carry that atom off, or where the whole molecule, if it ignored its neighbours, would fill most sites but leaves within a second, as the further step that uses that state up takes a second or no time. Where r²SCAN+rVV10 has a by-product leave within that second, its calculated exit is the further step, and gives no range. By our own criterion the inhibitor stays where a lone molecule takes the layer's form within 100 s at 100 Pa, and then can't return to the gas within a second. A form that loses an H to a metal, or an acidic one to a bare metallic nitride's N or a metal's adsorbed O (whose hop to the metal is assumed), stays instead unless it's over 0.2 eV uphill in free energy, with that H adsorbed or gone as H₂ at 0.1 Pa, and always where we lack the H's energy. The layer is then taken to be complete, unless heat removes one of its molecules, or takes one over the top of a scission on a metal (other than a β hydrogen's), within a second, which may only thin it, and the precursor then has no rate. Nor has it where a form that wouldn't last crosses such a top, or loses one of two fragments other than H, sooner than it returns to the gas. Otherwise, where no form stays the surface is taken to be clean, though a few molecules may still break there, and where only another form does, whose layer wasn't calculated, the precursor has no rate. A layer is full by our own cut-off on what a further molecule gains, and a missing molecule's site is as it was before the inhibitor came. Further bonds, cross-links and reactions of a molecule's leftover ligands are left out, and only a few sorts of loss were searched. A form that has given off a by-product is assumed not to return, though on a hydroxylated oxide it might, by taking a neighbouring OH's proton.", "the_inhibitor's_fate": {"oxidised Cu": {"note": "These leave out its decomposition, which has no calculated rate.", "r²SCAN+rVV10": ["stays", "stays", "stays"], "rev-vdW-DF2": ["stays", "stays", "stays"], "optB88-vdW": ["stays", "stays", "stays"], "HSE06-D3(BJ)": ["stays", "stays", "stays"]}, "HfO₂": {"note": "These leave out its decomposition, which has no calculated rate.", "r²SCAN+rVV10": ["stays but may not fill its layer", "stays but may not fill its layer", "stays but may not fill its layer"], "rev-vdW-DF2": ["stays but may not fill its layer", "stays but may not fill its layer", "stays but may not fill its layer"], "optB88-vdW": ["stays", "stays", "stays"], "HSE06-D3(BJ)": ["stays but may not fill its layer", "stays but may not fill its layer", "stays but may not fill its layer"], "ωB97M-V": ["stays but may not fill its layer", "stays but may not fill its layer", "stays"]}}, "at_250_C": {"the inhibitor": "By r²SCAN+rVV10, on oxidised Cu the inhibitor stays, and on HfO₂ it stays but may not fill its layer. On oxidised Cu H₂O removes a better-held molecule of the layer in about 10^2 s (C₂H₃O₂* + H₂O → AcOH + OH*, +0.3 eV). What that leaves can differ from the calculated gap. On oxidised Cu no rate is given for the layer's loss by heat. On HfO₂ the full layer's free energy is about 0.3 eV a cell above that of 7 of its 8 molecules, with its by-product at 0.1 Pa, so it may not fill. On HfO₂ no rate is given for the layer's loss by heat. The film's own surface is like HfO₂, so in this model further doses of the inhibitor would fare on the film as they do there."}}}